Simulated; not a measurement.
{"formula": "Ca5Ag4Ga", "space_group": "P4/mmm", "property": "relaxed structure and formation energy", "method": {"name": "r²SCAN", "program": "dft", "known_error": "On alloys and other crystals with few anions or none in our tests, it missed measured formation enthalpies by 0.05 eV per atom and volumes by 1.5% on average. Its competing phases and elements may have used any of our builds. Put on one zero, their energies agreed within 0.13 meV per atom in nine of ten, but about one magnetic run in fifty ended in another state."}, "notes": ["A learned potential took the relaxation's first steps, and DFT finished it. No distortion of lower symmetry was looked for, except any that an order of spins or orbitals brings, so the crystal may be unstable against one.", "The hull is built from a list of measured and predicted phases of these elements, in the same method. Most of those were relaxed by a learned potential and then loosely by DFT, which in a few left the potential's cell as it was.", "In our tests the cohesive energies of 22 transition metals missed by 0.4 eV per atom on average, and a compound carries its elements' errors in proportion.", "The states at the Fermi level are averaged over about 0.1 eV.", "A label such as Ca1 counts that element's sites, in the structure's order.", "The formation energy is relative to fcc Ca, fcc Ag and α-Ga.", "Our list of phases has no other structure of this formula, so none was compared."], "structure": {"cell": {"a": 3.642, "c": 18.756}, "sites": [["Ca", "1a", 0, 0, 0], ["Ca", "2g", 0, 0, 0.2], ["Ca", "2g", 0, 0, 0.4021], ["Ag", "2h", 0.5, 0.5, 0.0993], ["Ag", "2h", 0.5, 0.5, 0.3008], ["Ga", "1d", 0.5, 0.5, 0.5]], "relaxed_in": "r²SCAN", "before_relaxation": {"source": "a calculated one from the Alexandria database", "space_group": "P4/mmm", "cell": {"a": 3.727, "c": 18.326}, "sites": [["Ca", "1a", 0, 0, 0], ["Ca", "2g", 0, 0, 0.2], ["Ca", "2g", 0, 0, 0.4022], ["Ag", "2h", 0.5, 0.5, 0.1001], ["Ag", "2h", 0.5, 0.5, 0.3011], ["Ga", "1d", 0.5, 0.5, 0.5]]}}, "values": {"formation_energy_eV_per_atom": -0.319, "energy_above_hull_meV_per_atom": 34, "cohesive_energy_eV_per_atom": 2.79, "band_gap_eV": 0.0, "states_at_fermi_level_per_eV_per_atom": 0.62, "unenhanced_sommerfeld_coefficient_mJ_per_K2_per_mol_of_atoms": 1.47, "density_g_per_cm3": 4.68, "volume_Å3_per_atom": 24.88, "magnetic_order": "none", "dimensions_of_bonding": 3, "is_polar": false, "nearest_neighbours_Å": {"Ca–Ga": 3.16, "Ca–Ag": 3.18}, "neighbours": {"Ca1": "8 Ag at 3.18 Å and 6 Ca (4 at 3.64 and 2 at 3.75 Å)", "Ca2": "8 Ag (4 at 3.19 and 4 at 3.20 Å) and 6 Ca (4 at 3.64, 1 at 3.75 and 1 at 3.79 Å)", "Ca3": "4 Ga at 3.16 Å, 4 Ag at 3.20 Å and 5 Ca (4 at 3.64 and 1 at 3.67 Å)", "Ag1": "8 Ca (4 at 3.18 and 4 at 3.19 Å) and 6 Ag (4 at 3.64, 1 at 3.72 and 1 at 3.78 Å)", "Ag2": "8 Ca at 3.20 Å and 4 Ag at 3.64 Å", "Ga": "8 Ca at 3.16 Å [cube]"}, "shortest_distances_of_other_pairs_Å": {"Ga–Ga": 3.64, "Ag–Ga": 3.74}, "lowest_mixture_of_other_formulas": [{"formula": "CaAg", "space_group": "Pnma", "share_of_atoms": 0.775, "formation_energy_eV_per_atom": -0.308, "structure_is_by_analogy": true}, {"formula": "Ca8Ga7", "space_group": "P2_13", "share_of_atoms": 0.188, "formation_energy_eV_per_atom": -0.519, "structure_is_by_analogy": true}, {"formula": "CaAgGa", "space_group": "Imm2", "share_of_atoms": 0.037, "formation_energy_eV_per_atom": -0.464, "structure_is_by_analogy": true}], "energy_above_that_mixture_meV_per_atom": 34}, "notes_on_the_results": {"notes": ["The CaAg in the mixture lies 2 meV per atom below a measured form, which is in space group Cmcm (COD 1509163).", "The relaxed crystal is itself among the listed phases, one from Alexandria.", "No lower state came from starting with parallel or opposed spins."]}, "run_times": {"relaxation_and_ground_state": ["The learned potential PET-MAD, first guess at the structure, which DFT may not use (10 atoms): 16 s on 4 vCPUs (AMD EPYC).", "r²SCAN single point, 10 runs: from 8 s (10 atoms, 128 k-points, light settings) to 32 s (20 atoms, 64 k-points, spin-polarised, light settings) on 4 vCPUs (AMD EPYC), summing to 3.2 min.", "r²SCAN single point, 2 runs (20 atoms, spin-polarised, light settings): 14 s (64 k-points) and 17 s (98 k-points) on 16 vCPUs (AMD EPYC).", "r²SCAN relaxation (10 atoms, 144 k-points, 5 steps): 23 s on 4 vCPUs (AMD EPYC).", "r²SCAN single point with band energies (10 atoms, 256 k-points, bands at 124 k-points): 14 s on 16 vCPUs (AMD EPYC).", "Together these used 27 vCPU-minutes."]}}